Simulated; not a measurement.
{"material": "amorphous SiO₂/largely crystalline HfO₂ with an oxide layer of 75% P and 25% Nb", "family": "dipole layers between amorphous silica and largely crystalline hafnia", "design": {"dopant": "Nb", "codopant": "P", "share": 75}, "added_cations_1e14_per_cm2": {"Nb": 1.81, "P": 5.44}, "method": "Learned potentials made this structure. NEP89 quenched the two films, and PET-MAD relaxed them, and then, with every mass set to 25 u, melted the middle of the stack at 5000 K, held it at 3200 K for 4.5 ps, cooled it to 1400 K in 9 ps and then to 100 K, and relaxed it. r²SCAN at 500 eV (PAW, Γ point, dipole correction) then relaxed it for up to 12 steps, towards 0.12 eV/Å. Atoms tagged 0 stayed where the potentials put them, and those tagged 2 moved as one body. The undoped stacks' and crystalline oxides' values were calculated beforehand in the DFT code, with the same PAW files. A threshold shift is the vacuum step of a blank, which is the same stack with a layer of HfO₂, less this stack's. Each film's order is measured by the strongest Bragg peak of its outermost 12 cations, which is 1 in a perfect crystal. With only that many atoms, even a glass has a sizeable peak by chance. They are mostly atoms that are held during the melt, so either film can be less ordered nearer the layer. A cell counts only if a chain of bonds to oxygen joins the silica to the hafnia. By our own rule, a bond is within 1.25 times the sum of two covalent radii, or 3.1 Å for Ag, Cd, Hg, Tl, Pb, Bi and Po. This test wasn't applied to the blank's cells, or to those of the check against measurements. In trials with P alone, no chain of bonds joined the silica to the hafnia in 3 of 16 cells. The shift of such a cell is that of two separate faces with the oxide between them, and not of a bonded gate stack.", "check_against_measurements": "This method missed its check: for six elements, differences between mean shifts were 0.32 V off, where 0.25 was allowed and predicting no change gives 0.44. That supports a large change's direction, and not its size. The other quantities are unchecked. No measured shift was compared for Nb. No measured shift was compared for P.", "limits": "There is no silicon channel, gate metal or fixed charge, and the layer was put at the interface by hand. The potentials have no explicit long-range electrostatics. PET-MAD's energies favour large dipoles more than r²SCAN's do, so it probably exaggerates differences between layers. The slab's free faces can set its gap. The melt's height is fixed by an assumed volume for each oxide, which the added thickness mostly repeats.", "zero_of_the_shifts": "The blank only adds HfO₂ to HfO₂, which should shift nothing, yet its vacuum step lies 0.26 ± 0.05 V from that of the stack with no layer, for an unknown cause. So the zero of these shifts is unsure by about that much, and those from the blank were mostly more negative than the measured ones.", "threshold_shift_of_all_cells_V": {"mean": -0.595, "standard_error": 0.086, "cells": 114, "mean_from_the_stack_with_no_layer": -0.318}, "r2SCAN": {"vacuum_step_hafnia_less_silica_eV": 0.043, "slab_gap_eV": 2.76, "highest_filled_state_shares": {"Si": 0.0, "O": 0.95, "Hf": 0.05, "P": 0.0, "Nb": 0.0}, "lowest_empty_state_shares": {"Si": 0.0, "O": 0.29, "Hf": 0.0, "P": 0.03, "Nb": 0.68}, "threshold_shift_V": -1.67, "largest_force_left_eV_per_angstrom": 0.114, "dopants": {"Nb": {"effective_coordination_number": 4.89, "oxygen_bond_angstrom": 1.953, "share_of_its_oxygens_on_Si": 0.0, "share_of_its_oxygens_on_Hf": 0.55}, "P": {"effective_coordination_number": 3.89, "oxygen_bond_angstrom": 1.54, "share_of_its_oxygens_on_Si": 0.27, "share_of_its_oxygens_on_Hf": 0.36}}, "strongest_Bragg_peak_of_the_outermost": {"Hf": 1.0, "Si": 0.45}, "fewest_bonds_to_cut_to_part_the_films": 5, "Si_O_Si_bridges": 44, "oxygens_on_one_Si": 8, "O_O_bonds": 0}, "structure_from_the_learned_potentials": {"cell_angstrom": [10.5, 10.5, 30.0], "elements": "Si Si O O Si O O Si O Si Si Si O O O O Si Si O O O O Si O O O O O Si O Si O O O O O Si O Si O Si O O O O O O O O O Si O Si Si Si Si O Si O O O O O Si Si O O O O O O Si O O O O O O Hf O O O O O Hf O O Hf O Hf O O Hf O O O Hf Hf O Hf Hf O O Hf O O O O Hf Hf O Hf Hf Hf O O O O Hf O O O O O O O Hf O Hf Hf O O Hf O O O O Hf Hf Hf O Hf O O O O O O O P O P O P P O Nb O O P O O O Nb O O O O O O P O", "tags": "1001111011100101110100101010010110101001110001111110100011100001001110101122122121122222211111211212222112122221212111122211111121222121212111221111111111111111111111111111", "positions_angstrom": [[5.66, 3.98, 13.743], [10.06, 7.42, 6.17], [2.42, 7.739, 7.308], [3.549, 7.927, 9.62], [8.314, 1.71, 11.212], [10.393, 3.466, 8.791], [6.52, 7.101, 14.099], [6.4, 3.985, 6.716], [5.405, 9.798, 10.272], [2.639, 1.577, 11.75], [6.798, 1.222, 13.676], [7.18, 6.887, 5.863], [9.618, 8.591, 7.221], [4.0, 0.755, 11.946], [2.889, 2.609, 8.232], [0.628, 9.502, 9.742], [8.847, 4.031, 9.051], [7.621, 6.115, 13.472], [6.654, 5.325, 5.773], [9.041, 5.555, 9.638], [2.307, 5.9, 5.512], [6.117, 7.909, 5.133], [3.92, 4.352, 11.338], [0.992, 3.598, 6.706], [4.32, 4.203, 9.792], [8.722, 7.001, 5.304], [9.08, 8.118, 10.448], [6.251, 1.048, 8.28], [8.091, 9.01, 7.586], [5.212, 4.005, 12.196], [3.432, 8.661, 8.158], [2.007, 1.089, 10.356], [2.413, 9.777, 14.653], [0.709, 1.144, 8.153], [7.137, 4.582, 13.798], [4.889, 4.062, 7.286], [9.08, 6.558, 10.888], [2.571, 5.163, 7.987], [4.986, 8.916, 5.758], [7.869, 6.23, 11.876], [1.561, 0.166, 9.108], [9.376, 0.457, 11.022], [0.806, 8.001, 5.266], [0.138, 6.085, 6.93], [6.625, 2.439, 6.135], [6.138, 10.418, 12.937], [6.929, 1.155, 10.66], [4.556, 4.956, 14.514], [8.511, 3.073, 10.362], [10.469, 6.452, 11.83], [3.473, 7.518, 11.185], [2.778, 10.134, 8.151], [9.935, 9.449, 10.841], [1.266, 2.675, 8.041], [3.678, 4.028, 8.352], [6.469, 0.862, 6.655], [3.562, 5.935, 11.519], [4.999, 9.988, 11.856], [5.783, 2.402, 14.144], [7.447, 4.266, 7.915], [7.717, 10.283, 6.599], [4.834, 8.659, 7.364], [3.55, 8.438, 5.071], [6.569, 0.107, 9.525], [1.484, 5.181, 6.761], [7.299, 7.582, 7.349], [2.798, 3.205, 11.702], [7.75, 9.606, 9.049], [7.509, 0.595, 14.999], [5.354, 0.035, 5.73], [4.388, 8.499, 12.092], [2.321, 7.546, 5.693], [2.607, 7.864, 21.207], [0.269, 9.041, 15.961], [3.661, 4.373, 24.878], [6.106, 7.867, 24.925], [5.118, 0.922, 20.944], [6.426, 6.115, 23.113], [7.542, 0.867, 23.393], [2.596, 4.4, 21.222], [3.705, 6.112, 22.917], [0.178, 9.553, 19.27], [5.142, 4.441, 20.895], [8.959, 9.615, 22.916], [7.543, 4.366, 23.399], [8.913, 7.867, 24.874], [3.66, 0.868, 24.868], [2.294, 7.864, 23.395], [6.101, 0.863, 24.918], [1.299, 4.347, 19.457], [2.589, 0.919, 21.251], [0.189, 2.589, 19.302], [9.31, 9.604, 20.786], [8.481, 5.533, 19.162], [8.907, 0.869, 24.87], [2.685, 9.734, 19.338], [1.459, 7.955, 19.502], [10.207, 6.115, 24.502], [7.846, 9.475, 19.369], [2.294, 4.366, 23.4], [4.959, 9.613, 24.497], [6.424, 2.617, 23.111], [1.179, 9.616, 23.115], [6.7, 4.296, 19.571], [7.46, 8.98, 16.334], [6.105, 4.362, 24.929], [2.844, 6.038, 19.212], [8.953, 2.62, 22.917], [4.956, 6.114, 24.505], [2.291, 0.867, 23.398], [3.704, 2.623, 22.919], [9.459, 6.111, 20.9], [7.546, 7.865, 23.399], [3.975, 2.671, 20.714], [1.175, 6.114, 23.108], [10.384, 0.83, 21.028], [2.123, 8.082, 17.382], [7.93, 2.612, 19.311], [9.292, 2.586, 20.794], [8.911, 4.373, 24.875], [3.707, 9.613, 22.913], [1.174, 2.616, 23.108], [5.123, 7.933, 21.156], [7.811, 7.712, 21.208], [1.641, 1.044, 12.932], [10.431, 4.333, 21.049], [1.325, 0.875, 19.5], [10.384, 7.919, 21.149], [10.206, 9.614, 24.504], [3.967, 6.101, 20.778], [0.856, 7.863, 24.925], [0.85, 0.867, 24.927], [4.956, 2.616, 24.504], [5.469, 2.671, 19.189], [0.854, 4.363, 24.925], [7.811, 4.371, 21.269], [3.663, 7.866, 24.867], [3.948, 9.74, 20.82], [10.205, 2.616, 24.502], [7.454, 6.944, 15.95], [9.184, 0.332, 16.753], [6.619, 0.946, 19.508], [6.43, 9.614, 23.105], [8.953, 6.117, 22.917], [6.83, 0.694, 17.404], [0.461, 0.821, 15.019], [10.443, 8.951, 12.368], [2.646, 2.649, 19.242], [5.42, 6.363, 16.393], [1.995, 0.769, 14.465], [0.418, 6.234, 19.48], [7.668, 10.473, 16.403], [1.96, 7.894, 11.668], [0.177, 10.497, 16.354], [9.086, 5.492, 17.673], [7.83, 0.855, 21.211], [6.475, 8.07, 19.827], [8.017, 1.875, 12.796], [3.934, 7.612, 14.771], [4.247, 6.218, 15.435], [1.051, 7.274, 13.958], [1.086, 0.582, 17.383], [7.795, 5.026, 16.924], [2.106, 7.974, 15.629], [8.808, 6.424, 14.522], [2.897, 1.777, 15.005], [2.819, 6.004, 15.993], [5.401, 9.558, 19.271], [5.947, 6.348, 19.248], [10.32, 4.636, 17.631], [0.733, 7.61, 12.544], [9.181, 6.965, 17.23]]}, "structure_after_r2SCAN": {"cell_angstrom": [10.5, 10.5, 30.0], "elements": "Si Si O O Si O O Si O Si Si Si O O O O Si Si O O O O Si O O O O O Si O Si O O O O O Si O Si O Si O O O O O O O O O Si O Si Si Si Si O Si O O O O O Si Si O O O O O O Si O O O O O O Hf O O O O O Hf O O Hf O Hf O O Hf O O O Hf Hf O Hf Hf O O Hf O O O O Hf Hf O Hf Hf Hf O O O O Hf O O O O O O O Hf O Hf Hf O O Hf O O O O Hf Hf Hf O Hf O O O O O O O P O P O P P O Nb O O P O O O Nb O O O O O O P O", "tags": "1001111011100101110100101010010110101001110001111110100011100001001110101122122121122222211111211212222112122221212111122211111121222121212111221111111111111111111111111111", "positions_angstrom": [[5.727, 3.978, 13.731], [10.06, 7.42, 6.17], [2.42, 7.739, 7.308], [3.564, 7.934, 9.616], [8.351, 1.699, 11.212], [10.402, 3.472, 8.787], [6.552, 7.087, 14.109], [6.4, 3.985, 6.716], [5.417, 9.813, 10.281], [2.673, 1.598, 11.755], [6.864, 1.212, 13.696], [7.18, 6.887, 5.863], [9.618, 8.591, 7.221], [4.058, 0.807, 11.919], [2.889, 2.609, 8.232], [0.692, 9.512, 9.762], [8.857, 4.035, 9.066], [7.661, 6.135, 13.462], [6.654, 5.325, 5.773], [9.062, 5.556, 9.639], [2.307, 5.9, 5.512], [6.117, 7.909, 5.133], [3.929, 4.367, 11.355], [0.992, 3.598, 6.706], [4.301, 4.202, 9.797], [8.722, 7.001, 5.304], [9.147, 8.128, 10.397], [6.251, 1.048, 8.28], [8.091, 9.01, 7.586], [5.227, 4.008, 12.193], [3.432, 8.661, 8.158], [2.054, 1.139, 10.336], [2.51, 9.754, 14.62], [0.709, 1.144, 8.153], [7.206, 4.58, 13.718], [4.889, 4.062, 7.286], [9.111, 6.581, 10.878], [2.571, 5.163, 7.987], [4.986, 8.916, 5.758], [7.889, 6.311, 11.861], [1.586, 0.19, 9.121], [9.414, 0.454, 10.982], [0.806, 8.001, 5.266], [0.138, 6.085, 6.93], [6.625, 2.439, 6.135], [6.18, 10.428, 12.934], [6.969, 1.158, 10.644], [4.645, 4.942, 14.538], [8.532, 3.072, 10.365], [10.495, 6.452, 11.817], [3.489, 7.54, 11.191], [2.778, 10.134, 8.151], [9.988, 9.45, 10.846], [1.266, 2.675, 8.041], [3.678, 4.028, 8.352], [6.469, 0.862, 6.655], [3.591, 5.956, 11.514], [5.024, 10.014, 11.871], [5.858, 2.404, 14.135], [7.447, 4.266, 7.915], [7.717, 10.283, 6.599], [4.834, 8.659, 7.364], [3.55, 8.438, 5.071], [6.576, 0.109, 9.529], [1.484, 5.181, 6.761], [7.299, 7.582, 7.349], [2.798, 3.229, 11.723], [7.74, 9.595, 9.042], [7.582, 0.575, 15.002], [5.354, 0.035, 5.73], [4.389, 8.534, 12.095], [2.321, 7.546, 5.693], [2.77, 7.909, 21.246], [0.387, 9.021, 15.985], [3.827, 4.416, 24.912], [6.272, 7.911, 24.96], [5.268, 0.962, 20.981], [6.592, 6.159, 23.148], [7.708, 0.911, 23.428], [2.741, 4.447, 21.242], [3.871, 6.156, 22.952], [0.302, 9.589, 19.297], [5.285, 4.485, 20.929], [9.125, 9.658, 22.951], [7.709, 4.41, 23.434], [9.079, 7.911, 24.908], [3.826, 0.912, 24.903], [2.46, 7.908, 23.429], [6.267, 0.906, 24.953], [1.429, 4.388, 19.496], [2.741, 0.964, 21.268], [0.313, 2.63, 19.318], [9.454, 9.642, 20.818], [8.608, 5.558, 19.168], [9.073, 0.913, 24.904], [2.812, 9.764, 19.374], [1.592, 7.991, 19.569], [10.373, 6.158, 24.537], [7.98, 9.512, 19.402], [2.46, 4.41, 23.434], [5.125, 9.657, 24.531], [6.59, 2.661, 23.145], [1.345, 9.659, 23.15], [6.83, 4.327, 19.611], [7.516, 8.977, 16.343], [6.271, 4.406, 24.963], [2.981, 6.106, 19.255], [9.119, 2.664, 22.951], [5.122, 6.157, 24.539], [2.457, 0.911, 23.432], [3.87, 2.667, 22.953], [9.597, 6.151, 20.922], [7.712, 7.908, 23.433], [4.114, 2.712, 20.746], [1.341, 6.158, 23.142], [10.538, 0.871, 21.056], [2.319, 8.147, 17.379], [8.059, 2.645, 19.344], [9.431, 2.622, 20.821], [9.077, 4.416, 24.909], [3.873, 9.656, 22.947], [1.34, 2.659, 23.142], [5.286, 7.968, 21.206], [7.972, 7.749, 21.227], [1.682, 0.986, 12.9], [10.576, 4.377, 21.07], [1.458, 0.916, 19.537], [10.554, 7.955, 21.179], [10.372, 9.658, 24.538], [4.113, 6.146, 20.821], [1.022, 7.907, 24.959], [1.016, 0.911, 24.961], [5.122, 2.659, 24.538], [5.597, 2.707, 19.23], [1.02, 4.407, 24.96], [7.969, 4.419, 21.292], [3.829, 7.91, 24.902], [4.091, 9.778, 20.851], [10.371, 2.66, 24.536], [7.532, 6.932, 15.96], [9.281, 0.292, 16.732], [6.748, 0.98, 19.551], [6.596, 9.658, 23.14], [9.119, 6.161, 22.951], [6.946, 0.713, 17.418], [0.559, 0.791, 15.021], [10.454, 8.94, 12.375], [2.78, 2.693, 19.274], [5.499, 6.358, 16.412], [2.071, 0.735, 14.436], [0.53, 6.273, 19.48], [7.754, 10.465, 16.417], [1.969, 7.901, 11.652], [0.282, 10.483, 16.371], [9.191, 5.513, 17.678], [7.986, 0.894, 21.235], [6.618, 8.103, 19.865], [8.08, 1.845, 12.793], [4.013, 7.592, 14.763], [4.332, 6.213, 15.448], [1.098, 7.257, 13.947], [1.177, 0.592, 17.39], [7.905, 5.033, 16.921], [2.194, 7.966, 15.647], [8.863, 6.442, 14.491], [2.99, 1.759, 14.913], [2.905, 5.994, 16.001], [5.534, 9.589, 19.311], [6.09, 6.391, 19.258], [10.43, 4.678, 17.622], [0.759, 7.604, 12.548], [9.256, 6.985, 17.217]]}, "notes_on_the_results": {"note": "This is one small cell. Its step scatters from cell to cell by 0.6 to 1.2 V, depending on the layer, so only the mean of many is a prediction. A state's shares are as the DFT code divides it among the atoms, and another division would give other shares. In 30 of the 114 cells in the mean, cutting 3 bonds or fewer would part the two films. The other 84 have a mean shift of −0.62 ± 0.10 V."}, "run_times": ["melt and quench of 2 cells with the learned potential PET-MAD, 64 runs (172 atoms): 2,128 to 6,033 s each on 4 vCPUs (AMD EPYC, Intel Xeon).", "r²SCAN relaxation, 127 runs (172 atoms): 105 to 955 s each on 16 vCPUs (AMD EPYC, Intel Xeon).", "HSE06 single point, 3 runs (172 atoms): 422 to 523 s each on 16 vCPUs (AMD EPYC, Intel Xeon)."]}